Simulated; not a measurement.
{"formula": "CaZrO3", "space_group": "Pnma", "property": "point defect", "of": {"defect": "Zr on Ca's site"}, "method": {"name": "r²SCAN supercell at one k-point, searched from several starting structures in PBEsol, corrected for its size, and set against HSE06's band edges, with the energies of the states that are stable or nearly so from a larger supercell of 200 atoms", "program": "VASP 6.6.1, with our DFT code for the band edges and the permittivity, and pydefect 0.10.1 for the correction", "known_error": "This sort of defect wasn't checked systematically, but donors' levels deeper than 0.1 eV were 0.4 eV from measured ones on average, and anion vacancies' 0.6 eV; formation energies were 0.5 eV off for Schottky and Frenkel pairs, nearly all in halides, and a like calculation of neutral oxygen vacancies was 0.8 eV off; those tests had no larger supercell."}, "notes": ["Charges from +2 to 0 were calculated, in a supercell of 80 atoms whose images lie 11.2 Å apart. There, at one mean-value k-point, away from Γ, VASP relaxed twelve defect structures with PBEsol, and then, with r²SCAN, the best at each charge that the defect held. A relaxation stops, often at its first step in the second functional, once it is predicted to gain under 4 meV more in the first or 8 meV in the second, and that gain is counted. One that runs out of steps may have up to 50 meV left. The size correction (after Kumagai and Oba) uses a static permittivity of 29 to 53 by axis.", "The remaining notes are on the crystal's structure and ground state.", "The gap in r²SCAN is typically 20 to 30% too narrow, by our tests."], "caution": "Some of these results are doubtful; see the notes after them.", "values": {"host_band_gap_eV": 5.64, "stable_charges": [2, 1, 0], "further_charges_may_be_stable": true, "transition_levels": [{"charges": "+2/+1", "above_valence_band_eV": 4.92, "below_conduction_band_eV": 0.72, "kind": "electron localised at the defect"}, {"charges": "+1/0", "above_valence_band_eV": null, "below_conduction_band_eV": null}], "formation_energy_with_fermi_level_at_valence_band_top_eV": {"+2": -8.31, "+1": -3.39, "0": 2.11}, "formation_energy_with_fermi_level_in_mid_gap_eV": -2.67, "growth_for_these_energies": {"favours_the_defect": "most", "chemical_potentials_from_elements_at_0_K_eV": {"Zr": -0.38, "Ca": -1.3}, "in_equilibrium_with": ["solid Ca₂Zr₇O₁₆ (structure by analogy)", "solid ZrO (structure by analogy)"]}, "opposite_growth": {"chemical_potentials_from_elements_at_0_K_eV": {"Zr": -9.29, "Ca": -5.38}, "in_equilibrium_with": ["O₂ gas at 1000 K and 1 bar", "solid Ca₂ZrO₄ (structure by analogy)"], "adds_to_formation_energy_eV": 4.82}, "unpaired_electrons": {"+2": 0, "+1": 1, "0": 0}, "capture_of_a_carrier": {"charge_before": 1, "captures": "hole", "zero_phonon_line_eV": 4.92, "relaxation_energy_eV": 1.04, "mean_phonon_energy_meV": 61, "huang_rhys_factor": 17.0, "classical_barrier_to_nonradiative_capture_eV": 3.64, "emission_peak_if_radiative_eV": 3.88, "emission_width_at_300_K_eV": 0.65}}, "structure": {"cell": {"a": 5.771, "b": 8.013, "c": 5.579}, "sites": [["Ca", "4c", 0.0516, 0.25, 0.4862], ["Zr", "4a", 0, 0, 0], ["O", "4c", 0.4583, 0.25, 0.6078], ["O", "8d", 0.2002, 0.5573, 0.6975]], "relaxed_in": "r²SCAN", "starting_structure": "a measured one from the Crystallography Open Database"}, "ground_state": {"method": "r²SCAN", "program": "our DFT code", "energy_above_hull_meV_per_atom": 0, "magnetic_order": "none"}, "notes_on_the_results": {"notes": ["Aligned by the mean electrostatic potential, HSE06's valence-band top lies 0.73 eV below r²SCAN's, and its conduction-band bottom 0.34 eV above r²SCAN's, whose gap is 4.57 eV with the supercell's settings. Unless it is said below, a deep level stays put while those edges move, so its depth changes by that edge's shift.", "With r²SCAN, VASP also relaxed the states that are stable or nearly so in a larger supercell, of 200 atoms whose images lie 14.9 Å apart, and corrected them likewise. That changed their energies by −0.07 eV at +2, +0.02 eV at +1, −0.02 eV at +1 with the electron trapped, −0.02 eV at +1 with the electron trapped in another way and +0.03 eV at 0. The results include those changes, while the structures, the relaxation that follows a capture and any other state's energy are the first cell's. Counting from the valence-band top, the first cell alone gave (+2/+1) at 4.87 eV; (+1/0) unsettled at 5.45 eV.", "At the level (+2/+1) the electron is localised on a single Zr (one with 8 O neighbours). Its energy is taken from the orbital that it fills, in the distorted cell with that orbital empty, since r²SCAN would spread it out, and moves with the conduction-band bottom from r²SCAN to HSE06. The level (+1/0) isn't settled, since if the localised electron comes out too deep, it comes out too near the conduction band. The crossing (+2/0) doesn't depend on that, and lies 5.21 eV above the valence-band top.", "At a charge of +2, it has 6 O at 2.12 to 2.26 Å, where Ca had 6 O at 2.33 to 2.65 Å. At a charge of 0, it has 5 O at 2.10 to 2.58 Å, where Ca had 6 O at 2.33 to 2.65 Å (of which 2 O are now 2.57 to 3.42 Å away), and lies 0.5 Å off the site. At a charge of +1 the defect has the localised electron. 69% of its orbital is on one Zr, with 8% on another Zr nearby. The first Zr's 8 bonds to O, of 2.12 to 2.86 Å, change by between −0.34 and +0.18 Å.", "At a charge of +1 the defect can capture a hole from the valence-band top, which frees 4.92 eV. The atoms then move, by 2.7 amu^½ Å in mass-weighted distance, and give 1.04 eV to phonons, so the emission peaks at 3.88 eV. Of that relaxation, 0.39 eV is the correction for the cell's size, mostly for the ions' polarisation beyond it. The motion and its forces are only those within the cell. By the forces that set off that motion, the phonons' mean energy is 61 meV, and so the Huang–Rhys factor is 17. That makes the band 0.59 eV wide at half its height in the cold, and 0.65 eV at 300 K. The two states' parabolas cross 3.6 eV up, which is the classical barrier to capture without light. Any error in HSE06's gap passes into these energies. Stiff modes rule the phonons' mean energy, so the Huang–Rhys factor is a lower bound. The hole is taken from its band's edge, though by this method it first traps itself in this crystal, by 0.69 eV, which would lower the zero-phonon line by as much. In our tests in GaN, this method's emission peaks were 0.15 to 0.9 eV too low.", "Where Zr has a partly filled d or f shell, its levels are less sure, since r²SCAN misplaces such a shell. No run was made at a negative charge, since the search stops where PBEsol shows no level of the defect's own for more electrons, so such a state isn't ruled out.", "These numbers aren't settled, and are only for information. Counted from the valence-band top, the runs put the level (+1/0) at 5.50 eV.", "O₂ is taken as no richer than at 1000 K and 1 bar, and all else is at 0 K. With the Fermi level less than 4.16 eV above the valence-band top its energy is below zero, so it would form until it had pushed the Fermi level back.", "The charge +1 is stable by only 0.29 eV, which is within this method's error, so it may not be stable at all. Places off the site weren't searched at a charge of +2, and so small an ion may lie lower at one. Only the nearest neighbours are listed, so longer bonds may be left out. HSE06 often makes so wide a gap too narrow, by a few tenths of an eV or, in the widest, by over 2 eV, so levels may lie further from one edge or both than is given, and one just inside the true gap may be missed. The edges' error also passes into the formation energies of charged states, and of those with a shallow or localised carrier.", "The remaining notes are on the crystal's structure and ground state.", "Learned potentials relaxed some other structures of this formula and put them higher, and DFT didn't calculate them, so one may still be lower."]}, "run_times": {"this_property": ["Our DFT code, r²SCAN single point (20 atoms, 36 k-points): 9 s on 4 vCPUs (Intel Xeon 6975P-C).", "Our DFT code, HSE06 single point with band energies (20 atoms, 24 k-points, bands at 5 k-points): 79 s on 16 vCPUs (Intel Xeon).", "Our DFT code, r²SCAN single point with band energies (20 atoms, 90 k-points, bands at 4 k-points): 9 s on 4 vCPUs (AMD EPYC 9R45).", "Our DFT code, r²SCAN DFPT Γ-point phonons, permittivity and Born charges with their ground state (20 atoms, 36 k-points, further k-points of its own for the field's response): 32 s on 16 vCPUs (AMD EPYC).", "pydefect, finite-size charge corrections, 18 runs: 2 to 5 s each on 4 vCPUs, summing to 56 s.", "Its runs, timed or not, include those on the perfect crystal, and any on an element, but not those behind its hull of competing phases."]}}